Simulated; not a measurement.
{"material": "amorphous AlN", "defect": "interstitial C", "method": "These results are calculated by density functional theory, in the hybrid HSE06 unless a key names another functional. The film is modelled by 6 periodic cells, with no surface, which were chosen from 12 for a low energy and a wide gap. First the learned potential PET-MAD-S 1.6 quenched them from the melt at about 100 K/ps, with springs to keep hot anions from pairing. r²SCAN then aged each by keeping whichever of over 100 local disturbances lowered it, and r²SCAN+rVV10 relaxed it to zero stress. Plain r²SCAN then relaxed its atoms once more. Each site is a random hollow of a cell. The film only relaxes about the defect, and isn't melted or annealed with it, so an impurity that was there during growth may be bonded otherwise. The search can move the defect by a bond or more, and to another place at each charge. Our plane-wave PAW DFT code relaxed each charge at fixed volume and spin, first in r²SCAN (500 eV) from distorted starts and from the neighbouring charges' structures, and then in HSE06 (450 eV) from the best of those, at the k-point (¼, ¼, ¼), with Γ too for the band edges. Spin–orbit coupling and zero-point motion are left out. Charged cells have Kumagai and Oba's correction, and vertical levels that of Gake et al., both in our own code, with the film's dielectric constants from perturbation theory in r²SCAN, at Γ in one to three of its cells.", "known_error": "In our tests, mostly on vacancies, H and main-group guests in oxides and nitrides, a site's thermodynamic level in HSE06 moved by 0.05 eV in VASP at the same structures (root mean square), by 0.2 in a cell four times as large, and by 0.2 with 60% more starts, which moved a mean of six sites by 0.1. Most hardly moved, and a few by 1 eV or more. Those starts moved HSE06's vertical levels by 0.4 eV, and formation energies in both HSE06 and r²SCAN by 0.2, apart from two sites in Si₃N₄. Where we compared them, HSE06's gaps of such cells lay from about 1.5 eV under measured ones (SiO₂ and AlN) to about 1 over (Nb₂O₅), so whether a level near an edge is in a real film's gap isn't settled.", "check_against_measurements": "We found no measured level of an identified defect in an amorphous nitride. In HSE06, eleven vertical levels in amorphous oxides were 0.9 eV from measured absorption, photoemission and detrapping energies (root mean square), which misses our bar of 0.6, though an absorption also has the attraction that these leave out. The error in a change was 1.2 eV, against 2.1 for predicting none. HSE06's thermodynamic levels in two silicate glasses failed against redox potentials in melts: under 80% of pairs were in order, and changes were worse than predicting none. A melt compensates each charge and these cells don't, and the errors follow the defect's charge, by about 1 eV for each unit.", "definitions": "A level is the Fermi level at which two relaxed charges are equal in energy, whatever barrier lies between them. A vertical level keeps the atoms of its first charge, and has no attraction between electron and hole. Each method's edges are its own highest filled and lowest empty levels of the same cell with nothing added. They can be tail states, and they and the film's own traps can lie on the miscoordinated atoms that a fast quench leaves. U is the level at which a charge gains an electron less that at which it loses one. It is given only at sites where every carrier is on or beside the defect, and the spin on the C changes in both steps with no bond between anions made or broken, so its mean needn't be the difference of the mean levels. A carrier counts as spread if under about half of it lies in a sphere of 15 atoms' volume. So small a cell can't hold a shallow, hydrogen-like state. A state with no unpaired electron is spin-restricted. Each method has its own state of each charge, which is the lowest that it found, except that one with a spread carrier has to be 0.7 eV lower to count, and one with a carrier trapped elsewhere 0.5 eV. Charges that weren't tried can be lower, as the film itself can trap further carriers. A bond is any contact within 0.45 Å of the covalent radii's sum that no third atom bridges at over 80°. Formation energies have the Fermi level at the method's own valence edge, and exchange atoms with graphite. They leave out what the glass itself gained, where undoing the defect shows a gain. If the C held all the change, its formal valence would be the charge. An atom's spin or share is that in its Voronoi cell.", "charges_tried": ["+3", "+2", "+1", "0", "−1", "−2", "−3"], "charges_left_out_as_too_large_for_the_cell": ["+4", "−4"], "site": "1 of 6", "place_angstrom": [4.69, 3.34, 9.12], "the_host_cells_atoms_by_number_of_bonds_in_r2scan": {"Al": {"3": 3, "4": 49, "5": 2}, "N": {"3": 2, "4": 51, "5": 1}}, "structure_before_relaxing_made_from_the_r2scan_host": {"lattice_angstrom": [[10.972, -0.127, -0.09], [-0.129, 10.337, -0.141], [-0.092, -0.14, 10.443]], "positions_angstrom": {"Al1": [5.47, 5.63, 4.34], "Al2": [7.01, 1.34, 4.86], "Al3": [6.74, 2.03, 1.72], "Al4": [10.19, 6.32, 4.29], "Al5": [3.84, 8.6, 9.27], "Al6": [10.75, 4.83, 9.37], "Al7": [0.8, 8.57, 9.4], "Al8": [9.38, 4.44, 1.67], "Al9": [1.65, 6.93, 5.14], "Al10": [2.84, 5.23, 2.66], "Al11": [7.05, 6.81, 0.55], "Al12": [7.99, 4.62, 7.83], "Al13": [0.64, 9.15, 3.95], "Al14": [5.4, 4.92, 1.94], "Al15": [9.89, 7.21, 7.39], "Al16": [7.62, 1.52, 7.86], "Al17": [5.3, 0.27, 7.46], "Al18": [8.82, 9.22, 3.79], "Al19": [3.38, 9.88, 4.87], "Al20": [5.1, 5.78, 8.97], "Al21": [0.51, 3.76, 3.93], "Al22": [2.85, 6.71, 0.05], "Al23": [0.71, 2.56, 0.64], "Al24": [5.67, 0.58, 10.02], "Al25": [2.01, 1.23, 3.03], "Al26": [10.78, 9.93, 0.9], "Al27": [3.81, 2.55, 0.87], "Al28": [4.61, 7.52, 6.63], "Al29": [10.83, 4.55, 6.49], "Al30": [7.0, 8.49, 8.48], "Al31": [8.34, 4.03, 4.35], "Al32": [1.98, 2.13, 6.27], "Al33": [9.34, 7.15, -0.18], "Al34": [4.79, 7.89, 2.25], "Al35": [5.08, 0.34, 2.57], "Al36": [6.36, 3.67, 9.68], "Al37": [7.57, 9.3, 1.2], "Al38": [2.52, 3.76, 8.76], "Al39": [2.58, 9.75, 1.14], "Al40": [0.64, 7.19, 1.79], "Al41": [4.37, 2.76, 3.86], "Al42": [7.81, 6.54, 2.83], "Al43": [3.14, 4.66, 5.68], "Al44": [10.6, 0.41, 8.47], "Al45": [9.1, 2.41, 10.29], "Al46": [0.74, 9.64, 6.51], "Al47": [8.67, 9.6, 6.28], "Al48": [2.26, 6.15, 7.94], "Al49": [7.73, 6.75, 5.73], "Al50": [2.4, 0.83, 9.16], "Al51": [5.85, 8.85, 4.79], "Al52": [9.99, 1.54, 5.62], "Al53": [9.47, 1.6, 2.7], "Al54": [5.18, 3.38, 6.76], "N55": [8.71, 6.1, 1.23], "N56": [3.77, 8.3, 0.71], "N57": [3.51, 0.99, 1.84], "N58": [4.13, 0.13, 9.01], "N59": [1.88, 8.89, 5.3], "N60": [8.19, 7.98, 7.05], "N61": [5.94, 7.04, 5.39], "N62": [6.19, 1.79, 6.59], "N63": [10.28, 0.98, 10.23], "N64": [6.8, 0.02, 8.61], "N65": [6.06, 4.54, 7.99], "N66": [1.33, 0.89, 7.56], "N67": [0.32, 3.02, 5.7], "N68": [9.24, 0.91, 7.22], "N69": [8.5, 4.9, 6.07], "N70": [7.76, 8.08, 10.09], "N71": [6.0, 5.39, 0.2], "N72": [1.4, 10.07, 10.19], "N73": [8.68, 7.36, 4.2], "N74": [1.93, 4.93, 4.28], "N75": [0.96, 4.72, 8.14], "N76": [0.52, 7.38, 3.55], "N77": [1.17, 9.91, 2.4], "N78": [2.24, 7.64, 8.94], "N79": [10.5, 3.85, 0.26], "N80": [7.4, 9.87, 4.85], "N81": [2.93, 1.44, 4.68], "N82": [0.0, 6.48, 6.11], "N83": [4.41, 6.22, 2.89], "N84": [2.27, 2.5, 10.09], "N85": [6.92, 4.95, 3.31], "N86": [10.84, 8.04, 0.34], "N87": [8.68, 2.14, 4.41], "N88": [3.38, 5.31, 9.24], "N89": [8.44, 2.71, 1.56], "N90": [4.63, 9.35, 6.15], "N91": [3.94, 3.73, 2.26], "N92": [9.92, 4.64, 3.47], "N93": [5.26, 7.59, 8.43], "N94": [9.4, 5.9, 8.72], "N95": [4.79, 4.11, 5.09], "N96": [5.9, 1.79, 3.42], "N97": [3.23, 3.27, 7.09], "N98": [8.01, 3.02, 8.94], "N99": [3.1, 6.41, 6.32], "N100": [10.26, 9.9, 5.0], "N101": [9.12, 10.03, 2.12], "N102": [0.51, 2.34, 2.6], "N103": [4.54, 9.26, 3.49], "N104": [6.39, 0.22, 1.23], "N105": [1.79, 5.93, 1.28], "N106": [6.67, 7.82, 2.07], "N107": [5.6, 2.51, 0.18], "N108": [10.71, 8.84, 7.85], "C109": [4.69, 3.34, 9.12]}}, "gap_in_hse06_ev": 3.72, "gap_in_r2scan_ev": 2.96, "levels": [{"charges": "+3/+2", "above_valence_edge_in_hse06_ev": 0.55, "below_conduction_edge_in_hse06_ev": 3.17, "above_valence_edge_in_r2scan_ev": 0.04}, {"charges": "+2/+1", "above_valence_edge_in_hse06_ev": 2.47, "below_conduction_edge_in_hse06_ev": 1.25, "above_valence_edge_in_r2scan_ev": 1.78}, {"charges": "+1/0", "above_valence_edge_in_hse06_ev": 1.82, "below_conduction_edge_in_hse06_ev": 1.91, "above_valence_edge_in_r2scan_ev": 1.22}, {"charges": "0/−1", "above_valence_edge_in_hse06_ev": 2.3, "below_conduction_edge_in_hse06_ev": 1.43, "above_valence_edge_in_r2scan_ev": 1.58}, {"charges": "−1/−2", "above_valence_edge_in_hse06_ev": 2.86, "below_conduction_edge_in_hse06_ev": 0.87, "above_valence_edge_in_r2scan_ev": 2.27}, {"charges": "−2/−3", "above_valence_edge_in_hse06_ev": 4.4, "below_conduction_edge_in_hse06_ev": -0.68, "above_valence_edge_in_r2scan_ev": 3.63, "notes_on_hse06": ["Here it lies above the conduction edge, so charge −3 is at best metastable."]}, {"charges": "+2/0", "above_valence_edge_in_hse06_ev": 2.14, "below_conduction_edge_in_hse06_ev": 1.58, "above_valence_edge_in_r2scan_ev": 1.5}], "vertical_levels": [{"from_charge": "+3", "to_charge": "+2", "above_valence_edge_in_hse06_ev": 2.38, "below_conduction_edge_in_hse06_ev": 1.34}, {"from_charge": "+2", "to_charge": "+1", "above_valence_edge_in_hse06_ev": 3.51, "below_conduction_edge_in_hse06_ev": 0.21}, {"from_charge": "+1", "to_charge": "+2", "above_valence_edge_in_hse06_ev": 0.22, "below_conduction_edge_in_hse06_ev": 3.51}, {"from_charge": "+1", "to_charge": "0", "above_valence_edge_in_hse06_ev": 3.02, "below_conduction_edge_in_hse06_ev": 0.7}, {"from_charge": "0", "to_charge": "+1", "above_valence_edge_in_hse06_ev": 0.7, "below_conduction_edge_in_hse06_ev": 3.02}, {"from_charge": "−1", "to_charge": "0", "above_valence_edge_in_hse06_ev": 0.89, "below_conduction_edge_in_hse06_ev": 2.83}, {"from_charge": "−1", "to_charge": "−2", "above_valence_edge_in_hse06_ev": 3.95, "below_conduction_edge_in_hse06_ev": -0.22, "notes_on_hse06": ["Here it lies within the conduction band."]}, {"from_charge": "−2", "to_charge": "−1", "above_valence_edge_in_hse06_ev": 1.08, "below_conduction_edge_in_hse06_ev": 2.65}, {"from_charge": "−3", "to_charge": "−2", "above_valence_edge_in_hse06_ev": 2.12, "below_conduction_edge_in_hse06_ev": 1.61}], "u_by_charge_in_hse06_ev": {"+2": 1.92, "+1": -0.66, "0": 0.48, "−1": 0.56, "−2": 1.54}, "states_in_hse06": [{"charge": "+3", "unpaired_electrons": 1, "carriers": "on or beside the defect", "lowest_of_the_charges_tried_at_fermi_levels": "below 0.55 eV", "formation_energy_in_r2scan_ev": 1.57, "correction_included_in_hse06_ev": 1.82, "bonds_of_the_added_C": "N at 1.30, N at 1.33 Å", "atoms_with_most_spin": [{"atom": "C109", "spin": 0.56}, {"atom": "N91", "spin": 0.13, "from_the_added_atom_angstrom": 1.3, "bonds": "C at 1.30, Al at 1.91, Al at 2.04, Al at 2.29 Å"}, {"atom": "N83", "spin": 0.1, "from_the_added_atom_angstrom": 1.3, "bonds": "C at 1.33, Al at 1.94, Al at 1.97, Al at 2.11 Å"}], "unpaired_electrons_tried_in_either_method": [1], "starts": {"HSE06": 1, "r²SCAN": 28}, "largest_force_ev_per_angstrom": 0.022, "relaxed_positions_of_atoms_that_moved_over_0.15_angstrom": {"Al1": [5.68, 5.46, 4.24], "Al3": [6.59, 1.94, 1.66], "Al4": [10.33, 6.39, 4.35], "Al8": [10.46, 5.08, 1.66], "Al9": [1.7, 7.1, 5.35], "Al10": [2.46, 5.37, 2.76], "Al13": [0.68, 9.2, 4.09], "Al14": [7.58, 4.57, 1.56], "Al22": [2.67, 6.67, 0.08], "Al31": [8.56, 4.09, 4.37], "Al36": [6.34, 3.56, 9.56], "Al40": [0.83, 7.77, 1.92], "Al41": [4.3, 2.63, 3.97], "Al42": [7.93, 6.7, 2.87], "N56": [3.65, 8.22, 0.76], "N59": [1.9, 8.99, 5.46], "N61": [6.0, 6.96, 5.27], "N69": [8.64, 4.93, 6.09], "N71": [6.38, 5.25, 0.14], "N73": [8.83, 7.47, 4.21], "N74": [1.95, 4.78, 4.37], "N76": [0.73, 7.41, 3.68], "N83": [4.31, 6.05, 2.74], "N85": [7.23, 5.01, 3.35], "N89": [8.22, 2.78, 1.49], "N91": [3.71, 3.88, 2.15], "N92": [10.15, 4.71, 3.47], "N105": [1.41, 6.05, 1.37], "C109": [4.47, 4.72, 12.63]}}, {"charge": "+2", "unpaired_electrons": 0, "carriers": "on or beside the defect", "lowest_of_the_charges_tried_at_fermi_levels": "above 0.55 eV and below 2.14 eV", "formation_energy_in_r2scan_ev": 1.61, "correction_included_in_hse06_ev": 0.93, "bonds_of_the_added_C": "N at 1.35, N at 1.38, Al at 2.01 Å", "unpaired_electrons_tried_in_either_method": [0, 2], "starts": {"HSE06": 1, "r²SCAN": 44}, "largest_force_ev_per_angstrom": 0.029, "relaxed_positions_of_atoms_that_moved_over_0.15_angstrom": {"Al1": [5.6, 5.5, 4.28], "Al3": [6.7, 1.86, 1.7], "Al6": [10.88, 4.9, 9.48], "Al8": [9.55, 4.53, 1.71], "Al10": [2.5, 5.28, 2.64], "Al14": [6.62, 4.48, 1.74], "Al31": [8.49, 4.05, 4.45], "Al36": [6.35, 3.59, 9.53], "Al40": [0.65, 7.37, 1.79], "Al41": [4.3, 2.62, 3.92], "Al42": [7.91, 6.65, 2.87], "N71": [6.31, 5.31, 0.06], "N83": [4.34, 5.96, 2.72], "N85": [7.18, 5.02, 3.44], "N89": [8.26, 2.89, 1.56], "N91": [3.68, 3.81, 2.22], "N105": [1.62, 5.99, 1.18], "C109": [4.59, 4.57, 12.67]}}, {"charge": "+1", "unpaired_electrons": 1, "carriers": "on or beside the defect", "formation_energy_in_r2scan_ev": 3.38, "correction_included_in_hse06_ev": 0.36, "bonds_of_the_added_C": "N at 1.44, N at 1.46, Al at 1.91, Al at 2.35 Å", "atoms_with_most_spin": [{"atom": "C109", "spin": 0.44}, {"atom": "N83", "spin": 0.14, "from_the_added_atom_angstrom": 1.5, "bonds": "C at 1.46, Al at 1.94, Al at 1.96, Al at 1.96 Å"}, {"atom": "N91", "spin": 0.12, "from_the_added_atom_angstrom": 1.4, "bonds": "C at 1.44, Al at 1.90, Al at 1.96, Al at 2.01 Å"}], "other_minima": [{"uncorrected_energy_over_this_in_hse06_ev": 0.22, "unpaired_electrons": 1}], "unpaired_electrons_tried_in_either_method": [1], "starts": {"HSE06": 2, "r²SCAN": 46}, "largest_force_ev_per_angstrom": 0.007, "relaxed_positions_of_atoms_that_moved_over_0.15_angstrom": {"Al6": [10.69, 4.78, 9.23], "Al9": [1.61, 7.0, 5.28], "Al10": [2.37, 5.29, 2.99], "Al13": [0.57, 9.17, 4.14], "Al14": [6.08, 4.57, 1.54], "Al21": [0.37, 3.59, 4.0], "Al22": [3.13, 6.3, 0.53], "Al27": [3.73, 2.61, 0.99], "Al29": [11.4, 4.55, 6.3], "Al36": [6.41, 3.65, 9.52], "Al40": [0.67, 7.32, 1.89], "Al41": [4.26, 2.68, 3.94], "Al46": [1.38, 9.28, 7.13], "Al48": [2.33, 6.32, 8.03], "N56": [3.69, 8.16, 0.71], "N61": [5.87, 7.04, 5.26], "N66": [1.45, 0.79, 7.68], "N67": [0.32, 2.87, 5.76], "N69": [8.2, 5.0, 5.94], "N71": [6.3, 5.42, -0.06], "N74": [1.7, 4.84, 4.66], "N75": [1.08, 4.82, 8.15], "N78": [2.26, 8.09, 8.44], "N83": [4.13, 6.11, 2.98], "N88": [3.41, 5.46, 9.31], "N91": [3.53, 3.81, 2.45], "N100": [10.1, 9.94, 4.81], "N105": [1.64, 5.9, 1.44], "N107": [5.63, 2.75, 0.43], "C109": [4.21, 4.83, 12.52]}}, {"charge": "0", "unpaired_electrons": 0, "carriers": "on or beside the defect", "lowest_of_the_charges_tried_at_fermi_levels": "above 2.14 eV and below 2.30 eV", "formation_energy_in_r2scan_ev": 4.61, "bonds_of_the_added_C": "N at 1.56, N at 1.58, Al at 1.88, Al at 2.05 Å", "other_minima": [{"uncorrected_energy_over_this_in_hse06_ev": 0.35, "unpaired_electrons": 0}, {"uncorrected_energy_over_this_in_hse06_ev": 0.42, "unpaired_electrons": 2}], "unpaired_electrons_tried_in_either_method": [0, 2], "starts": {"HSE06": 3, "r²SCAN": 40}, "largest_force_ev_per_angstrom": 0.009, "relaxed_positions_of_atoms_that_moved_over_0.15_angstrom": {"Al10": [2.43, 5.25, 2.94], "Al13": [0.57, 9.18, 4.12], "Al14": [6.03, 4.61, 1.57], "Al21": [0.39, 3.61, 3.97], "Al22": [3.16, 6.16, 0.57], "Al27": [3.73, 2.62, 0.99], "Al29": [11.4, 4.55, 6.29], "Al36": [6.41, 3.64, 9.53], "Al46": [1.39, 9.26, 7.12], "Al48": [2.33, 6.31, 8.02], "N56": [3.67, 8.13, 0.72], "N66": [1.46, 0.78, 7.67], "N67": [0.33, 2.87, 5.74], "N69": [8.22, 5.0, 5.95], "N71": [6.32, 5.4, -0.06], "N74": [1.71, 4.86, 4.64], "N78": [2.26, 8.08, 8.42], "N83": [4.14, 6.15, 3.05], "N91": [3.52, 3.76, 2.45], "N100": [10.1, 9.95, 4.81], "N105": [1.58, 5.85, 1.41], "N107": [5.62, 2.73, 0.4], "C109": [4.15, 4.93, 12.38]}}, {"charge": "−1", "unpaired_electrons": 1, "carriers": "on or beside the defect", "lowest_of_the_charges_tried_at_fermi_levels": "above 2.30 eV and below 2.86 eV", "formation_energy_in_r2scan_ev": 6.19, "correction_included_in_hse06_ev": 0.06, "bonds_of_the_added_C": "N at 1.46, Al at 1.88, Al at 1.95 Å", "atoms_with_most_spin": [{"atom": "C109", "spin": 0.63}, {"atom": "N107", "spin": 0.12, "from_the_added_atom_angstrom": 1.5, "bonds": "C at 1.46, Al at 1.86, Al at 1.86, Al at 1.88 Å"}], "other_minima": [{"uncorrected_energy_over_this_in_hse06_ev": 0.25, "unpaired_electrons": 1}], "unpaired_electrons_tried_in_either_method": [1, 3], "starts": {"HSE06": 2, "r²SCAN": 33}, "largest_force_ev_per_angstrom": 0.019, "relaxed_positions_of_atoms_that_moved_over_0.15_angstrom": {"Al1": [5.53, 5.52, 4.24], "Al3": [6.69, 2.11, 1.95], "Al6": [10.68, 4.73, 9.2], "Al10": [2.74, 5.11, 2.78], "Al12": [8.06, 4.71, 7.66], "Al14": [5.71, 4.89, 1.73], "Al25": [2.05, 1.38, 3.02], "Al27": [3.58, 2.56, 1.15], "Al29": [11.4, 4.56, 6.26], "Al36": [6.53, 3.81, 9.46], "Al41": [4.21, 2.6, 4.04], "N65": [6.12, 4.66, 7.84], "N69": [8.34, 5.02, 5.9], "N71": [6.21, 5.49, 0.03], "N74": [1.8, 5.04, 4.58], "N81": [2.94, 1.3, 4.79], "N83": [4.45, 5.93, 2.71], "N91": [2.95, 3.26, 2.76], "N96": [5.81, 1.7, 3.58], "N98": [8.14, 3.1, 8.8], "N102": [0.35, 2.28, 2.57], "N107": [5.33, 3.16, 1.18], "C109": [5.45, 2.5, 10.26]}}, {"charge": "−2", "unpaired_electrons": 0, "carriers": "on or beside the defect", "lowest_of_the_charges_tried_at_fermi_levels": "above 2.86 eV", "formation_energy_in_r2scan_ev": 8.46, "correction_included_in_hse06_ev": 0.41, "bonds_of_the_added_C": "N at 1.62, Al at 1.89, Al at 1.97, Al at 2.13, Al at 2.19 Å", "other_minima": [{"uncorrected_energy_over_this_in_hse06_ev": 0.68, "unpaired_electrons": 2, "carriers": "some trapped elsewhere in the film"}], "unpaired_electrons_tried_in_either_method": [0, 2], "starts": {"HSE06": 3, "r²SCAN": 37}, "largest_force_ev_per_angstrom": 0.008, "relaxed_positions_of_atoms_that_moved_over_0.15_angstrom": {"Al1": [5.51, 5.53, 4.23], "Al3": [6.69, 2.15, 1.93], "Al6": [10.72, 4.74, 9.21], "Al10": [2.75, 5.1, 2.78], "Al11": [7.14, 6.93, 0.5], "Al14": [5.71, 4.9, 1.71], "Al24": [5.53, 0.67, 9.99], "Al25": [2.07, 1.42, 3.02], "Al27": [3.64, 2.53, 1.12], "Al29": [11.29, 4.58, 6.32], "Al36": [6.42, 3.74, 9.49], "Al38": [3.31, 3.5, 9.09], "Al41": [4.22, 2.61, 4.03], "Al48": [2.34, 6.0, 8.09], "N65": [6.12, 4.66, 7.85], "N69": [8.34, 5.0, 5.95], "N71": [6.25, 5.5, 0.03], "N74": [1.83, 5.05, 4.55], "N81": [2.94, 1.33, 4.82], "N83": [4.46, 5.95, 2.7], "N88": [3.52, 5.3, 9.38], "N91": [2.98, 3.25, 2.73], "N96": [5.83, 1.71, 3.57], "N97": [3.37, 3.24, 7.18], "N102": [0.35, 2.31, 2.59], "N104": [6.4, 0.39, 1.19], "N107": [5.39, 3.19, 1.14], "C109": [5.05, 2.58, 10.05]}}, {"charge": "−3", "unpaired_electrons": 1, "carriers": "on or beside the defect", "formation_energy_in_r2scan_ev": 12.09, "correction_included_in_hse06_ev": 1.27, "bonds_of_the_added_C": "Al at 1.93, Al at 1.95, Al at 2.04, Al at 2.28 Å", "atoms_with_most_spin": [{"atom": "C109", "spin": 0.59}, {"atom": "N107", "spin": 0.15, "from_the_added_atom_angstrom": 2.4, "bonds": "Al at 1.79, Al at 1.79, Al at 1.93, Al at 2.04 Å"}], "other_minima": [{"uncorrected_energy_over_this_in_hse06_ev": -0.39, "unpaired_electrons": 1, "carriers": "some trapped elsewhere in the film"}], "unpaired_electrons_tried_in_either_method": [1], "starts": {"HSE06": 2, "r²SCAN": 32}, "largest_force_ev_per_angstrom": 0.014, "relaxed_positions_of_atoms_that_moved_over_0.15_angstrom": {"Al3": [6.74, 2.13, 1.91], "Al5": [3.78, 8.45, 9.23], "Al10": [2.79, 5.05, 2.69], "Al14": [5.75, 4.9, 1.75], "Al24": [5.48, 0.59, 9.92], "Al25": [2.15, 1.47, 2.91], "Al36": [6.22, 3.62, 9.68], "Al38": [3.16, 3.47, 8.93], "Al41": [4.28, 2.62, 3.98], "Al48": [2.27, 5.95, 7.99], "N57": [3.64, 0.85, 1.69], "N58": [4.01, -0.13, 8.89], "N65": [6.11, 4.64, 7.86], "N71": [6.16, 5.55, 0.03], "N74": [1.88, 5.07, 4.36], "N78": [2.17, 7.46, 8.98], "N83": [4.48, 5.95, 2.69], "N91": [3.15, 3.23, 2.59], "N96": [5.85, 1.67, 3.52], "N104": [6.42, 0.39, 1.12], "N107": [5.6, 3.24, 1.08], "C109": [4.8, 2.34, 9.37]}}]}